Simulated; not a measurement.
{"step": "Ru(CH2CHCHCH2)(PhEt)* → Ru(cyclo[C(CHCH3)CHCHCHCHCH])(CH2CHCHCH2)* + H*", "covered_by": "NH*, 6 in the cell, or 3.8 a nm²", "abbreviations": {"PhEt": "ethylbenzene, C8H10"}, "face": "Ru(0001)", "about": "Part of a network of reactions for the thermal atomic layer deposition of Ru on itself. The slab was cut from the crystal at rev-vdW-DF2's lattice (a = 2.711, c = 4.276 Å), and is 6.4 Å thick, with its lowest 50% of atoms held. In rev-vdW-DF2's tests of this slab with Cl, CO and an adatom, a finer k-mesh than the energies' moved an energy of adsorption by up to 0.01 eV (0.5%), a wider cell (where the site was the same) by 0.01 eV (0.6%), and more held layers by 0.07 eV (3.3%), where the percentages are of those energies' mean size.", "method": "Plane-wave PAW DFT in our DFT code. rev-vdW-DF2 made the structures and vibrations, from starts that learned potentials proposed, and r²SCAN+rVV10, optB88-vdW and RPBE are single points on those structures. optB88-vdW is close kin to rev-vdW-DF2, so their agreement shows little. RPBE has no dispersion, so it binds large fragments too weakly, to the slab and to each other. A star marks what is adsorbed. Energies are electronic, with no zero-point energy unless they say so. PET-MAD ran with D3 dispersion. The slab is Ru100, with its lowest 50 atoms held, in a cell of 1.59 nm² by 25 Å, with a dipole correction. Its k-mesh is 2×2 shifted for structures and 3×3 shifted for energies, which are extrapolated from a Gaussian smearing of 0.2 eV. Each energy had a search for lower electronic states. rev-vdW-DF2's also tested for a magnet, and the other methods have spin only where it found one. In a bond or a structure the slab's atoms are marked (s) and the layer's (l), and z is from the slab's highest atom under the layer alone. Atoms count as bonded within 1.22 times the sum of their covalent radii plus 0.1 Å, and hollows of different stacking aren't told apart. Wavenumbers are with the slab held still, so by the reduced mass the stretch of a bond to one of its atoms is too low, by up to about half where that atom is much the lighter. The layer is held still too, so the stretch of a heavy atom's bond to one of its light atoms can be several times too low. The layer's copies are spectators, and whatever the equation names is added to them. Every structure has that same count, which stay whole on the slab but are arranged anew, and its energy is taken against the layer alone, as its own search arranged it, which needn't be the lowest way. What is added can squeeze the spectators into the rest of a small cell, which can cost more than on a wide face at this coverage. Only a metal atom that is added, bare or in a complex, may bond to spectators, and not if one of its ligands is their like. Any other bond to one counts as another species, and so as another step. Whether such a layer would form, or last at a process's temperature, isn't tested here. Each reactant and product is at its lowest found, in a cell of its own with the whole layer. But Ru(CH2CHCHCH2)(PhEt)* was sought by landing the free molecule, so a lower form may lie behind a barrier. A path may pass through such a form, and the values still count from the given one.", "the_layer_alone_in_rev-vdW-DF2": {"copies_by_their_bonds": {"N to 3 Ru": 6}}, "search": "The learned potential PET-MAD began 18 scans and 40 guesses with the bonds half made, tried tops in 64 further arrangements of the spectators, and refined the lowest. A further search put DFT's top on the clean face among the spectators. DFT tried only the lowest few paths, and a lower one may exist. Moves between sites, of the spectators too, are taken to be faster than the step.", "known_errors": ["Against 15 barriers of small molecules on Ru, Rh, Ir and NiAl, derived from measurements (three are those of functionals that match molecular beams, one of them RPBE), the mean absolute error was 0.41 eV (46% of the mean size) in rev-vdW-DF2, 0.50 (55%) in r²SCAN+rVV10, 0.35 (39%) in optB88-vdW and 0.16 (18%) in RPBE. On average rev-vdW-DF2 put the 7 from the gas 0.56 eV (77%) too low, the 5 splittings on the surface 0.29 eV (31%) too low and the 3 recombinations 0.28 eV (22%) too high. In rev-vdW-DF2, 29 differences between them of over 0.2 eV (0.87 on average) were 58% off, and 86% had the right sign. So rev-vdW-DF2 missed our pass mark (0.2 eV and 25%, with differences under 50% off and 85% right in sign). RPBE met it. Trends between faces are barely tested. No measured case had a halogen, a precursor or a large ligand, or was on Mo or a silicide.", "In all 26 whole reactions that were checked against tabulated enthalpies (of metal halides, carbonyls and RuO₄), all four methods put the way from the gaseous precursor to the film too far uphill, by a mean 1.6 to 1.9 eV a molecule (47% to 57% of the mean size). Their spread doesn't show this error, and how it's shared among the steps is unknown.", "That check is of clean faces. Among spectators only two values were checked, water's binding among O on Ru and CO's barrier to burning among O on Rh (with 0.44 of a layer, against the measured 0.5), and the mean absolute error was 0.18 eV (20% of the mean size) in rev-vdW-DF2, 0.33 (37%) in r²SCAN+rVV10, 0.18 (21%) in optB88-vdW and 0.27 (30%) in RPBE. These are too few for a pass.", "A lower arrangement may exist. A fragment that is no step's reactant has seldom had such a start.", "Of 161 random states and tops on covered faces, a search twice as long from another seed found one lower by over 0.1 eV for 29 (18%), by 1.12 eV at most, and only a higher one for 25. It found one for 1 of the 2 that had none.", "In 14 random cases with no spin in the narrower cells, VASP's r²SCAN+rVV10 gave the saddles' heights over their two ends within 0.008 eV of this program's on average (1.0% of their mean size), and 0.04 eV at worst."], "outcome": "The top is a saddle that was converged on DFT's forces, with a negative curvature along its mode. DFT relaxations from its two sides gave the structures before and after it. Those could stop at 0.05 eV/Å, so either may be a shelf and no true minimum.", "top_above_the_reactants_eV": {"covered": {"rev-vdW-DF2": 0.35, "r²SCAN+rVV10": 0.3, "optB88-vdW": 0.45, "RPBE": 0.75, "range": "0.45 eV, 97% of their mean size (0.15 eV without RPBE)"}, "clean": {"rev-vdW-DF2": 0.6, "r²SCAN+rVV10": 0.56, "optB88-vdW": 0.67, "RPBE": 0.89}}, "top_above_the_free_molecule_eV": {"covered": {"rev-vdW-DF2": -2.04, "r²SCAN+rVV10": -2.48, "optB88-vdW": -1.86, "RPBE": 1.25, "range": "3.73 eV, 196% of their mean size (0.62 eV without RPBE)", "signs": "differ, but only by RPBE's"}, "clean": {"rev-vdW-DF2": -2.93, "r²SCAN+rVV10": -3.45, "optB88-vdW": -2.74, "RPBE": 0.15}}, "rise_of_the_top_from_the_clean_face_eV": {"rev-vdW-DF2": 0.89, "r²SCAN+rVV10": 0.97, "optB88-vdW": 0.88, "RPBE": 1.09, "range": "0.21 eV, 22% of their mean size (0.09 eV without RPBE)", "signs": "agree"}, "entrance": "PET-MAD pressed the molecule through the layer onto the slab and lifted it off in several ways, and DFT relaxed only the highest point of the lowest one or two, with the height of its centre held and springs that keep its bonds from stretching far, which can raise it. A point whose layer then moved by over 0.8 Å is passed over, so the easiest way in may be lower. It lay 3.2 Å from the slab, and at -0.51 eV against the free molecule in rev-vdW-DF2. So no clear barrier over the gas was seen, but the potential may hide one further in.", "rates": {"about": "By transition-state theory, at kT/h over the highest in free energy of the top and the two sides, with no tunnelling, diffusion or count of equivalent paths. Where two fragments meet, a constant is per site, and is to be multiplied by both coverages. The adsorbate's atoms vibrate harmonically on a rigid slab, with imaginary modes and those under 50 cm⁻¹ raised to that, which understates the entropy of what is loosely bound. They leave out the layer's own vibrations and the entropy of its arrangements. The products apart have no energy here, so no rise to them is counted.", "°C": [200, 300, 400], "forward": {"rev-vdW-DF2_zero_point_change_to_the_top_eV": -0.11, "rev-vdW-DF2_prefactor_over_the_top_at_300_°C_per_s": "7.0e+11", "log10_rate_constant_per_s": {"rev-vdW-DF2": [9.2, 9.7, 10.0], "r²SCAN+rVV10": [9.7, 10.1, 10.4], "optB88-vdW": [8.2, 8.8, 9.3], "RPBE": [4.9, 6.2, 7.1], "range": [4.8, 3.9, 3.3], "range_without_RPBE": [1.5, 1.3, 1.1]}}, "from_the_gas": {"about": "Of an ideal gas that is trapped at every collision, and then either leaves or takes this step, on 15 sites a nm². It assumes a free way to where the path begins, which may be a ready hole in the layer, so the real chance may be orders of magnitude lower.", "collisions_per_site_and_s_at_10_Pa": [5000.0, 4500.0, 4200.0], "log10_chance_per_collision_if_the_way_in_is_free": {"rev-vdW-DF2": [0.0, 0.0, 0.0], "r²SCAN+rVV10": [0.0, 0.0, 0.0], "optB88-vdW": [0.0, 0.0, 0.0], "RPBE": [-17.8, -15.7, -14.1], "range": [17.8, 15.7, 14.1], "range_without_RPBE": [0.0, 0.0, 0.0]}}}, "in_rev-vdW-DF2": {"apart": {"Ru(CH2CHCHCH2)(PhEt)*": "Ru to 3 Ru; C to 1 Ru (×6)"}, "along_the_path": {"before": {"eV_against_the_top_on_the_structures_mesh": -0.13, "parting_C16–H18_Å": 1.15, "bonded": "Ru to 3 Ru; H to 1 Ru; C to 1 Ru (×4)"}, "top": {"eV_against_the_top_on_the_structures_mesh": 0.0, "parting_C16–H18_Å": 1.44, "bonded": "Ru to 3 Ru; C to 1 Ru (×5); H to 1 Ru"}, "after": {"eV_against_the_top_on_the_structures_mesh": -0.54, "parting_C16–H18_Å": 2.31, "bonded": "Ru to 3 Ru; C to 1 Ru (×5); H to 3 Ru"}}, "at_the_top": {"bonds_to_the_slab_Å": {"Ru1–Ru(s)": [2.48, 2.62, 3.03], "C16–Ru(s)": [2.33], "H18–Ru(s)": [1.7], "C20–Ru(s)": [2.13], "C22–Ru(s)": [2.33], "C24–Ru(s)": [2.22], "C28–Ru(s)": [2.25]}, "own_bonds_Å": {"Ru1–C2": 2.15, "Ru1–C5": 2.17, "C2–C5": 1.43, "Ru1–C7": 2.23, "C5–C7": 1.42, "Ru1–C9": 2.24, "C7–C9": 1.41, "C12–C16": 1.52, "C16–C19": 1.48, "C19–C20": 1.45, "C20–C22": 1.46, "C22–C24": 1.44, "Ru1–C26": 2.15, "C24–C26": 1.48, "C19–C28": 1.47, "C26–C28": 1.48}, "bader_charge_e": -0.49, "bader_charges_e": {"Ru1": 0.46, "C2": -0.14, "C5": -0.1, "C7": -0.09, "C9": -0.14, "C12": 0.03, "C16": -0.09, "C19": -0.08, "C20": -0.12, "C22": -0.13, "C24": -0.1, "C26": -0.08, "C28": -0.15}, "work_function_eV": {"the_layer_alone": 4.18, "with_it": 3.63}, "wavenumbers_cm-1": "798i 56 68 88 97 102 123 130 158 171 202 238 270 280 282 301 305 348 375 392 420 424 466 488 501 552 568 581 619 623 712 716 718 767 793 818 835 845 856 875 890 903 914 927 941 950 984 1008 1030 1038 1042 1078 1101 1108 1153 1159 1206 1234 1261 1281 1317 1338 1352 1354 1361 1389 1422 1423 1424 1436 1466 1765 2888 2906 2911 2957 2975 2994 3000 3012 3017 3041 3043 3055 3059 3096 3102", "to_the_nearest_spectators_Å": ["H3–H(l) 2.09", "H10–H(l) 2.20", "H25–N(l) 2.69"], "structure_Å": "Ru1 0.00 0.00 1.99; C2 -1.46 1.20 3.02; H3 -1.39 2.29 2.93; H4 -2.47 0.81 2.83; C5 -0.60 0.58 3.99; H6 0.08 1.18 4.59; C7 -0.48 -0.83 4.00; H8 0.31 -1.29 4.60; C9 -1.19 -1.59 3.04; H10 -2.22 -1.32 2.77; H11 -0.94 -2.64 2.90; C12 4.87 -3.92 3.05; H13 5.81 -3.70 2.51; H14 4.89 -3.38 4.01; H15 4.87 -5.00 3.25; C16 3.64 -3.52 2.25; H17 2.72 -3.91 2.70; H18 3.81 -4.61 1.32; C19 3.49 -2.07 1.97; C20 4.64 -1.18 1.96; H21 5.57 -1.53 2.41; C22 4.41 0.26 1.92; H23 5.29 0.89 2.15; C24 3.11 0.82 2.14; H25 3.08 1.85 2.53; C26 2.05 -0.08 2.65; H27 1.93 0.03 3.74; C28 2.17 -1.48 2.18; H29 1.49 -2.19 2.65; Ru(s) 0.68 1.07 -0.14; Ru(s) -0.69 -1.36 -0.13; Ru(s) -1.96 0.95 -0.11; Ru(s) 3.46 -3.69 -0.07; Ru(s) 4.79 -1.35 -0.16; Ru(s) 3.40 0.96 -0.05; Ru(s) 1.97 -1.37 -0.06; H(l) -2.05 4.11 2.15; H(l) -3.43 -3.07 2.19; N(l) 3.29 4.15 1.16"}}, "notes": ["In RPBE the reactant lies above the free molecule at this structure, so barriers and rates from that state mean little there."], "doubts": ["Some of these results are doubtful; see the notes after them."], "notes_on_the_results": {"doubts": ["Ru(CH2CHCHCH2)(PhEt)* is 0.26 eV higher in rev-vdW-DF2 in the lowest pose found with no bond past the usual limit.", "Ru(CH2CHCHCH2)(PhEt)* on the clean face is 0.16 eV higher in rev-vdW-DF2 in the lowest pose found with no bond past the usual limit."]}, "run_times": ["a search for a fragment's layers with the learned potential PET-MAD (162 atoms): 2,599 s on 16 vCPUs (AMD EPYC).", "anneals by molecular dynamics, and relaxations with a learned potential, and not DFT (112 atoms): 93 s on one shared H100.", "relaxations with a learned potential, and not DFT (112 atoms): 1 s on one shared H100.", "rev-vdW-DF2 relaxation of a slab in our DFT code, 4 runs (112 atoms): 84 to 139 s each on 16 vCPUs (AMD EPYC).", "rev-vdW-DF2 single point on a slab in our DFT code, with a search for lower electronic states, 3 runs (112 atoms): 97 to 1,168 s each on 16 vCPUs (AMD EPYC).", "a search for a fragment's poses with the learned potential PET-MAD (129 atoms): 1,349 s on 16 vCPUs (AMD EPYC).", "a search for a step's saddles with the learned potential PET-MAD, 3 runs (129 to 141 atoms): 972 to 1,910 s each on 16 vCPUs (AMD EPYC, Intel Xeon).", "a search for a fragment's poses among spectators with the learned potential PET-MAD (141 atoms): 1,755 s on 16 vCPUs (Intel Xeon).", "rev-vdW-DF2 search for a saddle and its ends in our DFT code, with the learned potential PET-MAD choosing the steps, 3 runs (141 atoms): 809 to 2,962 s each on 16 vCPUs (AMD EPYC).", "r²SCAN+rVV10 single point on a slab in our DFT code, with a search for lower electronic states, 2 runs (112 to 141 atoms): 444 to 676 s each on 16 vCPUs (AMD EPYC).", "optB88-vdW single point on a slab in our DFT code, with a search for lower electronic states, 2 runs (112 to 141 atoms): 148 to 260 s each on 16 vCPUs (AMD EPYC, Intel Xeon).", "RPBE single point on a slab in our DFT code, with a search for lower electronic states, 2 runs (112 to 141 atoms): 122 to 146 s each on 16 vCPUs (AMD EPYC, Intel Xeon).", "a run of our DFT code that needed more memory (141 atoms): 2,029 s on 16 vCPUs (Intel Xeon).", "rev-vdW-DF2 single point on a slab in our DFT code, with a search for lower electronic states (141 atoms): 363 s on 32 vCPUs (AMD EPYC).", "rev-vdW-DF2 force constants of an adsorbate by finite differences in our DFT code, 5 runs (141 atoms): 1,279 to 2,575 s each on 16 vCPUs (AMD EPYC, Intel Xeon)."]}